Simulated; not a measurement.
{"formula": "Al2AmSe4", "space_group": "Cccm", "property": "electric field gradients and quadrupole couplings", "method": {"name": "r²SCAN+rVV10", "program": "dft", "known_error": "In our tests on 74 crystals, none a known magnet or with a U, 83 quadrupole couplings lay typically 10% from the measured ones, but small ones can be far off, and in four salts with nearly degenerate d orbitals Fe's Mössbauer splittings were mostly 1.6 to 3 times too large."}, "notes": ["The gradients are for atoms at rest. Vzz is the tensor's principal value of largest size. A coupling is the size of eQVzz/h, for the isotope's tabulated quadrupole moment Q (Stone, IAEA, INDC(NDS)-0833, 2021). A site's number counts its element's sites in the structure's order.", "Spin–orbit coupling is left out, which can move the gradients at and beside Am. In our tests it moved some heavy elements' by next to nothing, and Bi's in Bi₂Se₃ by over half.", "The gradients are those of the magnetic state, whose order, uneven filling of the orbitals or slight distortion can give a site a gradient or an asymmetry that the structure's symmetry forbids. Where it makes a site's atoms differ, the largest is given. An NQR line leaves out the hyperfine field of that order, which would split it.", "The remaining notes are on the crystal's structure and ground state.", "Nearly all the compounds of Am from which the hull is built are copies of like elements' compounds, so a missing competing phase is likelier than usual.", "A partly filled 5f shell has several states in r²SCAN, and a calculation can end in one that is up to 0.1 eV per atom above the lowest, with another gap and another ranking of the magnetic orders. In our tests against measurement, r²SCAN bound trivalent americium too weakly, by about 0.8 eV for each Am atom, and tetravalent by 0.4. So it can make americium divalent where it really isn't.", "The ground state's moments on americium are the spins alone, without the orbital moments that spin–orbit coupling brings. In trivalent americium, the usual kind, the orbital moment cancels the spin, so americium may really have no moment.", "r²SCAN puts the filled 5f levels of americium too high and the empty ones too low, so the real gap may be much wider than r²SCAN's.", "With spin–orbit coupling a gap in r²SCAN+rVV10 is usually too narrow, so it needn't be nearer the real one than the gap without.", "r²SCAN+rVV10 can choose the wrong magnetic order, or give one to a crystal that really has none."], "structure": {"cell": {"a": 6.214, "b": 10.717, "c": 10.762}, "sites": [["Al", "8l", 0.0011, 0.2591, 0], ["Am", "4a", 0, 0, 0.25], ["Se", "8k", 0.25, 0.25, 0.1701], ["Se", "8l", 0.2365, 0.9199, 0]], "relaxed_in": "r²SCAN+rVV10", "starting_structure": "a guess, made by putting other elements into another crystal's structure, with its cell estimated from like compounds, by learned potentials and a fit to DFT's volumes"}, "values": {"sites": {"Al": {"Vzz_1e21_V_per_m2": -0.87, "asymmetry": 0.29, "Vzz_axis": "at 32° to its shortest bond (to Se)", "isotope": "27Al", "quadrupole_coupling_size_MHz": 3.08, "highest_NQR_line_MHz": 0.908}, "Am": {"Vzz_1e21_V_per_m2": null}, "Se1": {"Vzz_1e21_V_per_m2": -11.8, "asymmetry": 0.51}, "Se2": {"Vzz_1e21_V_per_m2": -11.7, "asymmetry": 0.59}}}, "ground_state": {"method": "r²SCAN+rVV10", "program": "dft", "energy_above_hull_meV_per_atom": 0, "magnetic_order": "ferromagnetic"}, "notes_on_the_results": {"notes": ["In 10²¹ V/m², Vzz comes out as +13.5 (asymmetry 0.49) at Am. That isn't given as a value, since the f shell may be partly filled, and this calculation can't be relied on for which of its orbitals are filled.", "By Löwdin's projections, Al's p orbital along the axis of Vzz holds 0.55 electrons, and the two across it 0.56 each on average. These counts move charge from anions to cations, so they compare only between sites with like neighbours, and to about 0.03 electron. In our tests an imbalance of under 0.2 electron followed the gradient poorly."]}, "run_times": {"this_property": ["r²SCAN+rVV10 single point with electric field gradients (14 atoms, 128 k-points, spin-polarised): 66 s on 16 vCPUs (Intel Xeon).", "r²SCAN+rVV10 single point (14 atoms, 128 k-points, spin-polarised): 88 s on 16 vCPUs (Intel Xeon).", "Together these used 41 vCPU-minutes."]}}